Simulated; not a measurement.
{"formula": "Ti3Ta3Pt2", "space_group": "Pmm2", "property": "magnetic ground state among collinear orders", "method": {"name": "r²SCAN", "program": "dft", "known_error": "On metals with no moment on V to Ni or in an f shell in our tests, it told rightly whether a magnet has a net moment or is an antiferromagnet in 4 of 7, gave moments to 7 of 18 that have no magnetic order, and made weak magnets' moments several times too large. Its competing phases and elements may have used any of our builds. Put on one zero, their energies agreed within 0.13 meV per atom in nine of ten, but about one magnetic run in fifty ended in another state."}, "notes": ["The moments are spins alone, and a site's is that within a sphere whose radius is about 0.4 of its atom's shortest bond.", "A label such as Ti2 counts that element's sites, in the structure's order.", "The values with spin–orbit coupling rest on a further run, with no atom moved and the spins started along c. All the others leave it out."], "caution": "Some of these results are doubtful; see the notes after them.", "structure": {"cell": {"a": 5.064, "b": 5.136, "c": 5.079}, "sites": [["Ti", "1a", 0, 0, 0], ["Ti", "2f", 0.2497, 0.5, 0.247], ["Ta", "1a", 0, 0, 0.5021], ["Ta", "2h", 0.5, 0.2495, 0.7519], ["Pt", "1b", 0, 0.5, 0.7485], ["Pt", "1c", 0.5, 0, 0.2485]], "relaxed_in": "r²SCAN", "starting_structure": "a calculated one from the Open Quantum Materials Database"}, "values": {"magnetic_order": "antiferromagnetic", "kind_of_order_is_decided_in_this_method": false, "net_moment_μB_per_formula_unit": 0.0, "site_moments_μB": {"Ti2": [0.18, -0.18]}, "with_spin_orbit": {"sizes_of_spin_moments_μB": {"Ti": {"from": 0.0, "to": 0.18}}}, "without_it_on_the_same_k_points": {"sizes_of_spin_moments_μB": {"Ti": {"from": 0.0, "to": 0.19}}}, "list_of_orders": [{"order": "the ground state's order (spins opposed in half of the Ti2–Ti2 pairs at 2.53 Å, all at 5.06 Å, none at 5.08 Å and all at 5.14 Å)", "energy_meV_per_magnetic_atom": -2.0}, {"order": "spins opposed in half of the Ti2–Ti2 pairs at 2.53 Å, all at 5.06 Å, all at 5.08 Å and none at 5.14 Å", "energy_meV_per_magnetic_atom": -1.2}, {"order": "no moments", "energy_meV_per_magnetic_atom": 0}]}, "ground_state": {"method": "r²SCAN", "program": "dft", "energy_above_hull_meV_per_atom": 0}, "notes_on_the_results": {"notes": ["By their coarse meshes of k-points, the list's energies can be several meV off.", "The magnetic order is undecided, since the lowest states are too close to rank with confidence. The values are for one of them. Spins are opposed in half of the Ti2–Ti2 pairs at 2.53 Å. The spins form (110) layers 1.8 Å apart, two up and two down. Only some starts reach its moments, and DFT often gives such a metal moments that the real one lacks, so this one's may not be real.", "This is the lowest state found from 19 collinear starts. The list's distances and energies, per magnetic atom, are from rougher runs with fewer k-points, on the structure relaxed from parallel spins. With the two compared states relaxed and with the full k-points, this state lies 2.1 meV per magnetic atom below the state without moments. The atoms that count as magnetic here are 2/3 of the Ti."]}}